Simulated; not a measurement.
{"formula": "YTaN2", "space_group": "Pnma", "property": "vacancy", "of": {"defect": "Ta vacancy", "charge": 0}, "method": {"name": "r²SCAN supercell, relaxed in a fixed cell", "program": "dft", "known_error": "In 25 pure metals the vacancy's energy was 0.3 eV from the measured one on average and up to 1.1 eV off; no alloy or metallic compound was checked, and of magnetic compounds only two oxides, whose O vacancies were 0.3 and 0.9 eV too high."}, "notes": ["It is in a supercell of 96 atoms that repeats every 11.2 Å.", "In the compound the chemical potential of Ta is at most its element's, and wherever it is lower, the vacancy costs less by as much.", "The values leave out spin–orbit coupling."], "caution": "The crystal's structure or ground state is in some doubt; see the notes after the results.", "structure": {"cell": {"a": 5.65, "b": 3.228, "c": 11.004}, "sites": [["Y", "4c", 0.0891, 0.25, 0.1361], ["Ta", "4c", 0.4196, 0.25, 0.8854], ["N", "4c", 0.1625, 0.25, 0.758], ["N", "4c", 0.2407, 0.25, 0.4971]], "relaxed_in": "r²SCAN", "starting_structure": "a calculated one from the Alexandria database"}, "values": {"formation_energy_with_its_atom_put_in_its_element_eV": 3.11, "the_same_with_no_atom_moved_eV": 5.31, "element_as": "bcc Ta (space group Im-3m)", "change_of_net_moment_muB": 0.0}, "ground_state": {"method": "r²SCAN", "program": "dft", "energy_above_hull_meV_per_atom": 26, "magnetic_order": "none"}, "notes_on_the_results": {"notes": ["Relaxing moves the nearest atoms: 5 N by 0.13 Å outwards on average.", "A learned potential (PET-OMat) gave DFT its first guess, and found no other low minimum by pushing the atoms around this vacancy.", "The remaining notes are on the crystal's structure and ground state.", "The ground state's bands, in r²SCAN, touch or overlap only slightly, and that functional can close a real gap."]}, "run_times": {"this_property": ["The learned potential PET-OMat, relaxations of a supercell with a vacancy (95 atoms, 1 defect position): 34 s on 16 vCPUs (AMD EPYC).", "r²SCAN relaxation in a fixed cell, 2 runs (16 k-points): 56 s (96 atoms, 5 steps) and 84 s (95 atoms, 8 steps) on 16 vCPUs (AMD EPYC).", "r²SCAN single point, 3 runs (95 atoms): from 77 s (16 k-points, spin-polarised) to 4.3 min (5×5×5 k-mesh) on 16 vCPUs (AMD EPYC), summing to 7.2 min.", "r²SCAN single point, 3 runs: from 18 s (16 atoms, 96 k-points) to 4.2 min (95 atoms, 16 k-points) on 4 vCPUs (Intel Xeon), summing to 5.3 min.", "Together these used 3.1 vCPU-hours.", "Its runs, timed or not, include those on the perfect crystal, but not any shared ones behind its element's energy."]}}